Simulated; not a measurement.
{"material": "amorphous La₀.₆Sc₀.₄O₁.₅ on AlGaAs₂", "family": "amorphous insulators on silicon, germanium and other cubic channels", "design": {"channel": "AlGaAs2", "host": "La", "guest": "Sc", "share": 0.4, "nitrogen": 0}, "what": "one cell of amorphous La₀.₆Sc₀.₄O₁.₅", "formula": "La24Sc16O60", "method": "Quenched from the melt with the learned potential PET-MAD, which also gave the vibrations, and relaxed with its cell in r²SCAN (our DFT code). The gap with vibrations is from one snapshot, so its difference from the gap at rest is noisy. A gap is at Γ. It passes over one filled level for every 20 anions, and up to as many empty ones that are spread over fewer than ten atoms. The optical permittivity is from r²SCAN in VASP.", "check_against_measurements": {"summary": "This method failed its check, against internal photoemission from one group on 12 channels and photoemission from seven groups on silicon. Between channels, a change in the insulator's conduction edge over the channel's valence edge was 0.68 eV off (root mean square), where 0.5 was allowed and predicting no change gives 0.70. A change of insulator was 0.69 eV off for electrons, against 0.64, and 0.87 for holes, against 0.92. Without silica, both were about twice as far off as predicting no change. Against internal photoemission, the conduction edges of insulators other than silica lay 0.5 eV too low on silicon, on average, and 0.5 eV too high on germanium. Barriers for holes were 0.7 eV too high on average, and Al₂O₃'s and HfO₂'s on silicon 0.9 to 2.3 eV too high. Nine of the alloy channels weren't compared, SiGe among them. The channel's gap, which the barrier for electrons subtracts, is unchecked, as are the density, the permittivity and the bonds.", "properties": {}}, "caveats": ["By our own rule, a cell is partly crystallised if its cations' strongest Bragg peak is over half a perfect crystal's. Glassy ones have 0.15 to 0.4 of it, and some lie between.", "The hybrid's gaps of these glasses can miss those of real films by about 2 eV either way. Silica's is 9.9 eV against a measured 8.9 (Afanas'ev and Stesmans, 2000)."], "quench_ps": 14.7, "partly_crystallised": false, "density_g_cm3": 5.089, "optical_permittivity_zz": 4.021, "gap_ev": {"r2scan": 3.931, "hse06": 4.927, "dielectric_dependent_pbe0": 5.657, "dielectric_dependent_pbe0_with_vibrations": 5.425}, "cations": {"La": {"anions_around": 6.125, "median_bond_angstrom": 2.447}, "Sc": {"anions_around": 5.312, "median_bond_angstrom": 2.088}}, "largest_force_left_ev_angstrom": 0.031, "structure_from_learned_potential": {"lattice_angstrom": [[11.754, 0.0, 0.0], [0.0, 11.754, 0.0], [0.0, 0.0, 11.754]], "sites_fractional": [["La", 0.1573, 0.9481, 0.118], ["La", 0.4941, 0.8271, 0.5579], ["La", 0.9866, 0.6639, 0.9706], ["Sc", 0.9672, 0.3654, 0.3999], ["Sc", 0.197, 0.9132, 0.5522], ["O", 0.4183, 0.1087, 0.8497], ["O", 0.1159, 0.7638, 0.5233], ["La", 0.7334, 0.4014, 0.2493], ["O", 0.807, 0.751, 0.0968], ["O", 0.7955, 0.9518, 0.236], ["O", 0.9445, 0.4115, 0.8286], ["O", 0.574, 0.9991, 0.5567], ["O", 0.168, 0.2073, 0.5827], ["La", 0.4241, 0.8895, 0.2413], ["O", 0.0619, 0.0005, 0.4925], ["O", 0.5272, 0.4581, 0.2612], ["O", 0.5384, 0.9126, 0.0517], ["O", 0.632, 0.7291, 0.6604], ["Sc", 0.214, 0.6538, 0.611], ["O", 0.8101, 0.5996, 0.9012], ["Sc", 0.0611, 0.3046, 0.8771], ["O", 0.612, 0.6912, 0.8957], ["La", 0.6608, 0.3347, 0.5824], ["O", 0.483, 0.744, 0.3769], ["La", 0.9824, 0.9721, 0.844], ["O", 0.2601, 0.5719, 0.2111], ["Sc", 0.7663, 0.7371, 0.7914], ["La", 0.6881, 0.041, 0.7106], ["O", 0.8793, 0.9916, 0.6695], ["O", 0.545, 0.4168, 0.8448], ["O", 0.5415, 0.6634, 0.1158], ["O", 0.3127, 0.7923, 0.6419], ["O", 0.7417, 0.905, 0.8474], ["Sc", 0.3971, 0.9934, 0.9698], ["O", 0.1018, 0.7456, 0.121], ["Sc", 0.9319, 0.5055, 0.6858], ["La", 0.93, 0.8362, 0.5396], ["Sc", 0.5204, 0.2442, 0.839], ["O", 0.0458, 0.1607, 0.7899], ["O", 0.5232, 0.2576, 0.0145], ["La", 0.9616, 0.1568, 0.5917], ["O", 0.2346, 0.8848, 0.3091], ["O", 0.2218, 0.9772, 0.9254], ["O", 0.1525, 0.9445, 0.7133], ["O", 0.7944, 0.4246, 0.4368], ["La", 0.2485, 0.1257, 0.7454], ["La", 0.7245, 0.6143, 0.5092], ["La", 0.7077, 0.0438, 0.3872], ["O", 0.3532, 0.0479, 0.1315], ["O", 0.1019, 0.555, 0.7064], ["La", 0.7413, 0.9337, 0.0437], ["O", 0.5602, 0.5108, 0.5488], ["O", 0.1477, 0.3579, 0.3675], ["La", 0.9249, 0.1605, 0.1768], ["O", 0.756, 0.1612, 0.5516], ["O", 0.6853, 0.2178, 0.8031], ["O", 0.1061, 0.114, 0.2116], ["O", 0.3348, 0.3419, 0.1681], ["O", 0.7512, 0.8315, 0.4396], ["Sc", 0.6998, 0.6339, 0.0328], ["La", 0.5116, 0.5749, 0.7382], ["Sc", 0.475, 0.7568, 0.9788], ["O", 0.2137, 0.3489, 0.8085], ["O", 0.3813, 0.2396, 0.3961], ["O", 0.3233, 0.5455, 0.701], ["O", 0.9929, 0.3863, 0.5755], ["La", 0.3462, 0.4366, 0.3516], ["Sc", 0.2436, 0.659, 0.0618], ["La", 0.4744, 0.1932, 0.2004], ["Sc", 0.5527, 0.6266, 0.2767], ["O", 0.513, 0.0461, 0.3405], ["O", 0.9358, 0.3796, 0.2302], ["O", 0.962, 0.1999, 0.3922], ["O", 0.8657, 0.6665, 0.6404], ["O", 0.9356, 0.0102, 0.0343], ["O", 0.9352, 0.7848, 0.8364], ["O", 0.4157, 0.8576, 0.8539], ["O", 0.7007, 0.2037, 0.248], ["O", 0.7171, 0.6268, 0.2957], ["La", 0.1918, 0.3953, 0.599], ["La", 0.1795, 0.1442, 0.3882], ["La", 0.7562, 0.3935, 0.8843], ["Sc", 0.8118, 0.7804, 0.2796], ["O", 0.3316, 0.8056, 0.0773], ["O", 0.3712, 0.5921, 0.9457], ["O", 0.9527, 0.7418, 0.3533], ["O", 0.2363, 0.5643, 0.4716], ["O", 0.028, 0.2682, 0.0352], ["O", 0.4929, 0.2244, 0.6441], ["La", 0.4726, 0.4475, 0.0485], ["La", 0.1442, 0.705, 0.3278], ["O", 0.3248, 0.0264, 0.5413], ["La", 0.1364, 0.3832, 0.1526], ["Sc", 0.4537, 0.1248, 0.507], ["Sc", 0.2247, 0.5318, 0.8435], ["Sc", 0.2543, 0.8397, 0.8129], ["O", 0.6853, 0.4668, 0.0613], ["O", 0.7573, 0.4609, 0.6937], ["O", 0.1799, 0.7057, 0.8826], ["O", 0.1383, 0.5127, 0.9974]]}, "structure_after_r2scan": {"lattice_angstrom": [[11.684, 0.036, 0.242], [0.036, 12.11, -0.185], [0.242, -0.185, 11.569]], "sites_fractional": [["La", 0.1721, 0.9321, 0.1369], ["La", 0.5142, 0.825, 0.5643], ["La", 0.9905, 0.6785, 0.9694], ["Sc", 0.9598, 0.3629, 0.4011], ["Sc", 0.2039, 0.9136, 0.5326], ["O", 0.4177, 0.1055, 0.8541], ["O", 0.1132, 0.7689, 0.5352], ["La", 0.7273, 0.3948, 0.2469], ["O", 0.8177, 0.7321, 0.1025], ["O", 0.7944, 0.937, 0.227], ["O", 0.9366, 0.3785, 0.8097], ["O", 0.5681, 0.0042, 0.556], ["O", 0.1575, 0.2229, 0.5752], ["La", 0.4392, 0.8877, 0.2451], ["O", 0.0631, 0.0018, 0.4976], ["O", 0.5234, 0.4648, 0.2591], ["O", 0.5422, 0.9081, 0.0506], ["O", 0.6325, 0.7074, 0.6558], ["Sc", 0.2116, 0.661, 0.6195], ["O", 0.8312, 0.5887, 0.8886], ["Sc", 0.0649, 0.3014, 0.8736], ["O", 0.6207, 0.6771, 0.8972], ["La", 0.6533, 0.3266, 0.586], ["O", 0.4933, 0.7524, 0.3794], ["La", 0.0084, 0.9839, 0.8486], ["O", 0.2652, 0.5693, 0.2097], ["Sc", 0.7529, 0.7364, 0.7875], ["La", 0.6859, 0.0426, 0.7113], ["O", 0.8869, 0.9982, 0.6872], ["O", 0.535, 0.4133, 0.8404], ["O", 0.5541, 0.6711, 0.1219], ["O", 0.3216, 0.7909, 0.6312], ["O", 0.6959, 0.8906, 0.8193], ["Sc", 0.3997, 0.9877, 0.9678], ["O", 0.1054, 0.7445, 0.1307], ["Sc", 0.9237, 0.5184, 0.71], ["La", 0.9262, 0.841, 0.5462], ["Sc", 0.5084, 0.2465, 0.8386], ["O", 0.0639, 0.1585, 0.788], ["O", 0.5268, 0.2665, 0.0132], ["La", 0.9598, 0.1547, 0.598], ["O", 0.2429, 0.8749, 0.3354], ["O", 0.2237, 0.9609, 0.9389], ["O", 0.176, 0.9535, 0.7094], ["O", 0.7825, 0.4052, 0.4356], ["La", 0.2629, 0.1332, 0.7203], ["La", 0.74, 0.5909, 0.5147], ["La", 0.7142, 0.0433, 0.3796], ["O", 0.3554, 0.0401, 0.1382], ["O", 0.093, 0.5618, 0.7268], ["La", 0.7555, 0.9117, 0.0261], ["O", 0.5631, 0.4982, 0.5428], ["O", 0.1439, 0.3606, 0.3629], ["La", 0.9247, 0.1647, 0.1665], ["O", 0.757, 0.1565, 0.5499], ["O", 0.6724, 0.2247, 0.7887], ["O", 0.0913, 0.0885, 0.2142], ["O", 0.3329, 0.3423, 0.1658], ["O", 0.7531, 0.8479, 0.4461], ["Sc", 0.7104, 0.6249, 0.031], ["La", 0.5081, 0.5667, 0.7349], ["Sc", 0.4838, 0.7566, 0.9819], ["O", 0.2131, 0.3603, 0.8063], ["O", 0.3865, 0.2406, 0.3861], ["O", 0.3186, 0.5487, 0.6941], ["O", 0.9813, 0.429, 0.5651], ["La", 0.3445, 0.4322, 0.3526], ["Sc", 0.2472, 0.6577, 0.0663], ["La", 0.4736, 0.1892, 0.193], ["Sc", 0.5566, 0.6274, 0.2831], ["O", 0.5209, 0.0492, 0.3328], ["O", 0.9319, 0.3777, 0.2304], ["O", 0.9656, 0.2022, 0.3978], ["O", 0.8679, 0.6756, 0.6528], ["O", 0.8914, 0.0479, 0.0061], ["O", 0.9021, 0.8211, 0.8845], ["O", 0.4233, 0.8504, 0.8554], ["O", 0.7068, 0.2045, 0.2422], ["O", 0.7195, 0.6243, 0.309], ["La", 0.1728, 0.4086, 0.5982], ["La", 0.1749, 0.1515, 0.383], ["La", 0.748, 0.3852, 0.8783], ["Sc", 0.8116, 0.7762, 0.2854], ["O", 0.3397, 0.7972, 0.09], ["O", 0.3732, 0.593, 0.9443], ["O", 0.9497, 0.7354, 0.363], ["O", 0.2286, 0.5685, 0.4746], ["O", 0.0442, 0.2684, 0.0372], ["O", 0.4697, 0.2216, 0.6434], ["La", 0.4693, 0.4513, 0.0516], ["La", 0.1446, 0.6985, 0.3385], ["O", 0.314, 0.0447, 0.5271], ["La", 0.1336, 0.3962, 0.1516], ["Sc", 0.4541, 0.1238, 0.4948], ["Sc", 0.2247, 0.5341, 0.8442], ["Sc", 0.2645, 0.8428, 0.8067], ["O", 0.6872, 0.4659, 0.0587], ["O", 0.7485, 0.4647, 0.692], ["O", 0.1841, 0.7135, 0.8721], ["O", 0.1347, 0.526, 0.0014]]}, "run_times": ["r²SCAN and HSE06 on the channel's crystal in our DFT code (8 atoms): 41 s on 16 vCPUs (AMD EPYC).", "melt, quench and vibrations of the glass with PET-MAD, 6 runs (100 atoms): 939 to 1,345 s each on 4 vCPUs (Intel Xeon).", "r²SCAN relaxation of the glass in our DFT code, 6 runs (100 atoms): 107 to 653 s each on 16 vCPUs (AMD EPYC, Intel Xeon).", "levels of the glass in our DFT code, once with HSE06 and twice with dielectric-dependent PBE0, 6 runs (100 atoms): 253 to 316 s each on 16 vCPUs (AMD EPYC).", "melt and quench of the insulator on the channel with PET-MAD, 10 runs (225 atoms): 417 to 1,212 s each on 16 vCPUs (AMD EPYC, Intel Xeon).", "r²SCAN relaxation of the stack in our DFT code, 10 runs (225 atoms): 354 to 557 s each on 16 vCPUs (AMD EPYC, Intel Xeon)."]}